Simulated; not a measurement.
{"formula": "Na3Cd2AsO6", "space_group": "C2/m", "property": "point defect", "of": {"defect": "Cd on Na's site", "site": ["Na", "2a", 0, 0, 0]}, "method": {"name": "DD-RSH-CAM supercell at one k-point, with the atoms held where r²SCAN left them after a search in PBEsol, and corrected for its size", "program": "VASP 6.6.1, with our DFT code for the band gap and the permittivities, and pydefect 0.10.1 for the correction"}, "notes": ["Charges from +1 to −1 were calculated, in a supercell of 72 atoms whose images lie 9.6 Å apart. There, at one mean-value k-point, away from Γ, VASP relaxed eleven defect structures with PBEsol, and then, with r²SCAN, the best at each charge that the defect held. A relaxation stops, often at its first step in the second functional, once it is predicted to gain under 4 meV more in the first or 8 meV in the second, and that gain is counted. One that runs out of steps may have up to 50 meV left. The size correction (after Kumagai and Oba) uses a static permittivity of 8.1 to 16.6 by axis. Of two sites it is on the one that is lowest at a charge of +1, by 0.07 eV in PBEsol. Its other charges were started only there, and on another site its levels may differ.", "Only the nearest neighbours are listed, so longer bonds may be left out.", "The remaining notes are on the crystal's structure and ground state.", "The gap of an oxide of Zn, Cd, In or tetravalent Sn in r²SCAN is often half the real one."], "caution": "Some of these results are doubtful; see the notes after them.", "structure": {"cell": {"a": 5.585, "b": 9.633, "c": 5.664, "beta": 110.02}, "sites": [["Na", "2a", 0, 0, 0], ["Na", "4g", 0, 0.3356, 0], ["Cd", "4h", 0, 0.1672, 0.5], ["As", "2d", 0, 0.5, 0.5], ["O", "4i", 0.2926, 0, 0.6979], ["O", "8j", 0.2076, 0.3612, 0.7089]], "relaxed_in": "r²SCAN", "starting_structure": "a calculated one from the Open Quantum Materials Database"}, "values": {"host_band_gap_eV": 4.57, "stable_charges": [1, 0], "further_charges_may_be_stable": true, "transition_levels": [{"charges": "+1/0", "above_valence_band_eV": 4.54, "below_conduction_band_eV": 0.03, "kind": "shallow donor"}]}, "ground_state": {"method": "r²SCAN", "program": "our DFT code", "energy_above_hull_meV_per_atom": 96, "magnetic_order": "none"}, "notes_on_the_results": {"notes": ["VASP then ran DD-RSH-CAM on two of the defect's structures and on the perfect cell, with the atoms held. Those are the states that were stable in r²SCAN or might become so, and the hybrid hasn't tested any other charge. The valence-band top is the perfect cell's highest level, moved by r²SCAN's step from its k-point to the true top, and the gap of 4.6 eV is DD-RSH-CAM's by our DFT code. DD-RSH-CAM's share of exact exchange falls from 100% at short range to 28% at long range, which is the inverse of the crystal's electronic permittivity, and is half way between at 0.3 Å.", "As the Fermi level rises through the gap, the defect's charge goes from +1 to 0. (+1/0) is shallow: no deeper state of its electron was found, and a hydrogen-like model with a calculated band mass of 0.31 free-electron masses binds it by roughly 0.03 eV. No negative state was found to be stable in the gap (but no starting structure put a second electron into the first one's distortion).", "Counting from the valence-band top, the study from r²SCAN's energies, in HSE06's gap of 3.0 eV, has (+1/0) at 2.85 eV. That puts (+1/0) 0.12 eV below HSE06's conduction-band bottom. That study's energy at a charge of 0 isn't plain r²SCAN's, whose self-interaction tends to spread a carrier. The trapped electron's energy is taken from its orbital, as calculated in the same structure without that carrier. Not all of that study's levels are settled.", "At a charge of +1, it has 6 O at 2.25 to 2.73 Å, where Na had 6 O at 2.31 to 2.74 Å.", "At a charge of −1 the extra electrons spread widely from each of the search's usual starting structures that settled in PBEsol, whose conduction band lies too low. So four distorted starting structures were relaxed again at a k-point where that band lies 0.75 eV higher. None gave a settled structure with those electrons localised in the gap. A DX centre isn't ruled out.", "A shallow level's depth isn't the hybrid's own, since the model takes its mass and permittivity from the study in r²SCAN. In our tests on nine oxides of Zn, Cd or main-group metals, DD-RSH-CAM's gap was always wider than the measured one, by 0.7 eV on average. So this gap may be too wide, and levels may lie nearer one edge or both than is given."], "on_the_method": {"known_error": "This sort of defect wasn't checked systematically, but donors' levels deeper than 0.1 eV were 0.4 eV from measured ones on average, and anion vacancies' 0.2 eV."}}, "run_times": {"this_property": ["Our DFT code, r²SCAN DFPT permittivity and Born charges with their ground state (12 atoms, 96 k-points, further k-points of its own for the field's response): 49 s on 16 vCPUs (Intel Xeon).", "Our DFT code, RPA@r²SCAN dielectric matrix at one q-point with its ground state (12 atoms, 5 k-points, 1,285 empty bands, 150 eV screening cutoff): 19 s on 16 vCPUs (Intel Xeon).", "Our DFT code, DD-RSH-CAM single point (12 atoms, 4×4×4 k-mesh): 30 s on 16 vCPUs (Intel Xeon).", "Our DFT code, DD-RSH-CAM's screened stand-in single point with band energies (12 atoms, 4×4×4 k-mesh, bands at 2 k-points): 41 s on 16 vCPUs (Intel Xeon).", "Our DFT code, r²SCAN single point (12 atoms, 4×4×4 k-mesh): 8 s on 4 vCPUs (Intel Xeon).", "Our DFT code, HSE06 single point with band energies (12 atoms, 4×4×4 k-mesh, bands at 2 k-points): 63 s on 16 vCPUs (Intel Xeon).", "Our DFT code, r²SCAN single point with band energies (12 atoms, 135 k-points, bands at 4 k-points): 12 s on 4 vCPUs (Intel Xeon).", "Our DFT code, r²SCAN DFPT Γ-point phonons, permittivity and Born charges with their ground state (12 atoms, 96 k-points, further k-points of its own for the field's response): 64 s on 16 vCPUs (Intel Xeon).", "pydefect, finite-size charge corrections, 14 runs: 2 to 4 s each on 4 vCPUs (AMD EPYC), summing to 37 s.", "Its runs, timed or not, include those on the perfect crystal, and the semilocal search for the defect's structures."]}}